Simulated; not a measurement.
{"formula": "Sm2TiO5", "space_group": "Pnma", "property": "effective masses", "method": {"name": "r²SCAN without spin–orbit coupling or phonons, as the bare bands' conductivity masses, averaged over each edge's carriers at 300 K", "program": "Our DFT code and BoltzTraP2 26.3.1", "known_error": "We have no test with 4f electrons in the core, and in our tests against HSE06 with spin–orbit coupling, r²SCAN's mean masses were 8% off for the electrons of 12 semiconductors and 13% off for the holes of nine, which were mostly too light."}, "notes": ["A carrier's mass is the harmonic mean over directions.", "The distance to the next band is the least at one k-point, among the states within 0.1 eV of the edge.", "Real 4f levels, which are left out, can lie within the gap, and then take the place of a band edge.", "Values are capped at 50 mₑ. A heavier mass is only rough, and the interpolation's noise can make it far too light.", "Coordinates of k are in the reciprocal axes of the conventional cell.", "The remaining notes are on the crystal's structure and ground state.", "Sm is calculated as trivalent, with its 4f electrons held in the core, so their moment and levels are left out. Its PAW file is pslibrary's, regenerated with an added f projector that was set by agreement with VASP.", "Sm's empty 4f level may really lie below the conduction band, and narrow the gap.", "The gap in r²SCAN is usually too narrow, unless a real 4f level lies inside it."], "caution": "The crystal's structure or ground state is in some doubt; see the notes after the results.", "values": {"electron_mass_mₑ": 2.6, "electron_masses_by_direction_mₑ": {"along b": 1.6, "along c": 1.9, "along a": "over 50"}, "electron_density_of_states_mass_mₑ": 4.9, "effective_density_of_conduction_states_at_300_K_per_cm3": 2.8e+20, "conduction_bottom_at": "Γ", "distance_to_the_next_conduction_band_eV": 0.0, "hole_mass_mₑ": 2.4, "hole_masses_by_direction_mₑ": {"along b": 1.6, "along c": 1.7, "along a": "over 50"}, "hole_density_of_states_mass_mₑ": 7.4, "effective_density_of_valence_states_at_300_K_per_cm3": 5.1e+20, "valence_top_at": "near k = (0.37, 0.36, 0)", "distance_to_the_next_valence_band_eV": 0.0}, "structure": {"cell": {"a": 10.581, "b": 3.78, "c": 11.397}, "sites": [["Sm", "4c", 0.1096, 0.25, 0.2215], ["Sm", "4c", 0.1375, 0.25, 0.5557], ["Ti", "4c", 0.1789, 0.25, 0.8778], ["O", "4c", 0.0156, 0.25, 0.8434], ["O", "4c", 0.2232, 0.25, 0.0384], ["O", "4c", 0.2621, 0.25, 0.7298], ["O", "4c", 0.2646, 0.25, 0.3805], ["O", "4c", 0.4921, 0.25, 0.1044]], "relaxed_in": "r²SCAN", "starting_structure": "a calculated one from the Materials Project"}, "ground_state": {"method": "r²SCAN", "program": "our DFT code", "energy_above_hull_meV_per_atom": 0, "magnetic_order_without_4f_moments": "none"}, "notes_on_the_results": {"notes": ["Electrons, whose edge lies at Γ: 1.61 mₑ along b, 1.91 along c and 240 along a, with a harmonic mean of 2.61. Their density-of-states mass, with all bands and valleys, is 4.94 mₑ. At the edge's own wavevector, the next band lies 0.01 eV higher. Among the states within 0.1 eV of the edge, that vertical distance falls to zero.", "Holes, whose edge lies at a point near k = (0.37, 0.36, 0): 1.62 mₑ along b, 1.66 along c and 71 along a, with a harmonic mean of 2.42. Their density-of-states mass, with all bands and valleys, is 7.44 mₑ. Two bands meet at the edge.", "The remaining notes are on the crystal's structure and ground state.", "Learned potentials relaxed some other structures of this formula and put them higher, and DFT didn't calculate them, so one may still be lower."]}, "run_times": {"this_property": ["Our DFT code, r²SCAN single point with band energies, 6 runs (32 atoms, 20 k-points): from 13 s (bands at 30 k-points) to 59 s (bands at 320 k-points) on 16 vCPUs (AMD EPYC), summing to 3.7 min.", "Our DFT code, r²SCAN single point with band energies (32 atoms, 20 k-points, bands at 2 k-points): 16 s on 4 vCPUs (AMD EPYC).", "BoltzTraP2, band interpolation and Boltzmann transport (32 atoms, 14 bands, 528 irreducible k-points): 11 s on 4 vCPUs (Intel Xeon).", "Together these used 62 vCPU-minutes."]}}